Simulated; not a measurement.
{"formula": "Y2Ag2SeS3", "space_group": "Cm", "property": "effective masses", "method": {"name": "r²SCAN without spin–orbit coupling or phonons, as the bare bands' conductivity masses, averaged over each edge's carriers at 300 K", "program": "The DFT code and BoltzTraP2 26.3.1", "known_error": "In our tests against HSE06 with spin–orbit coupling, r²SCAN's mean masses were 8% off for the electrons of 12 semiconductors and 13% off for the holes of nine, which were mostly too light."}, "notes": ["A carrier's mass is the harmonic mean over directions.", "The distance to the next band is the least at one k-point, among the states within 0.1 eV of the edge.", "The remaining notes are on the crystal's structure and ground state.", "r²SCAN puts Cu's and Ag's filled d levels too high, so such a compound's gap is typically 0.6 to 1.1 eV too narrow, and can close."], "values": {"electron_mass_mₑ": 0.48, "electron_masses_by_direction_mₑ": {"at 13° from c": 0.34, "at 13° from the normal to the bc plane": 0.45, "along b": 0.88}, "electron_density_of_states_mass_mₑ": 0.48, "effective_density_of_conduction_states_at_300_K_per_cm3": 8.4e+18, "conduction_bottom_at": "Γ", "distance_to_the_next_conduction_band_eV": 0.25, "hole_mass_mₑ": 0.66, "hole_masses_by_direction_mₑ": {"along [101]": 0.62, "along b": 0.66, "at 22° from c": 0.71}, "hole_density_of_states_mass_mₑ": 0.64, "effective_density_of_valence_states_at_300_K_per_cm3": 1.3e+19, "valence_top_at": "Γ", "distance_to_the_next_valence_band_eV": 0.49}, "structure": {"cell": {"a": 9.465, "b": 9.226, "c": 4.135, "beta": 90.85}, "sites": [["Ag", "4b", 0, 0.2493, 0], ["Y", "2a", 0.2401, 0, 0.7917], ["Y", "2a", 0.7544, 0, 0.2519], ["Se", "2a", 0.4501, 0, 0.3001], ["S", "2a", 0.0468, 0, 0.2802], ["S", "4b", 0.2482, 0.3004, 0.7555]], "relaxed_in": "r²SCAN", "starting_structure": "a calculated one from the Open Quantum Materials Database"}, "ground_state": {"method": "r²SCAN", "program": "dft", "energy_above_hull_meV_per_atom": 27, "magnetic_order": "none"}, "run_times": {"this_property": ["r²SCAN single point with band energies (8 atoms, 48 k-points, bands at 93 k-points): 27 s on 4 vCPUs (AMD EPYC).", "r²SCAN single point with band energies, 4 runs (8 atoms, 48 k-points): from 11 s (bands at 255 k-points) to 17 s (bands at 320 k-points) on 16 vCPUs (AMD EPYC), summing to 58 s.", "BoltzTraP2, band interpolation and Boltzmann transport (8 atoms, 3 bands, 613 irreducible k-points): 5 s on 4 vCPUs (Intel Xeon).", "Together these used 18 vCPU-minutes."]}}